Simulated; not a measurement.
{"formula": "Ba6PdPt2", "space_group": "P-31m", "property": "optical response and colour of a metal", "method": {"name": "r²SCAN+rVV10", "program": "dft", "known_error": "In our tests on 21 metals, its reflectance near 633 nm missed the measured one by 4 percentage points in the median, but by 19 to 28 in copper, TiN and AuAl₂, and in an earlier test by 38 in VN."}, "notes": ["The spectrum is that of independent particles, without local fields or spin–orbit coupling. The free electrons' damping isn't calculated, but taken as 0.1 eV. The transitions between bands are smeared by 0.1 eV, and their lifetimes, which would smooth peaks and dips, are left out.", "A reflectance is a flat surface's at normal incidence, and the colour is that of its mirror reflection in daylight. They and ε are means over polarisations. The film is free-standing and has that mean ε, and the sunlight is AM1.5G. The sphere is far smaller than the wavelength, and a value for a range is a mean over photon energy. The dip is the lowest clear local minimum from 390 to 750 nm, and its place is only rough.", "Local fields would change ε most for light polarised perpendicular to its layers.", "The lowest plasmon is taken as the first energy at which ε₁ rises through zero with an ε₂ under 2, or under 5 if that zero is sharp. The strongest peak of energy loss can lie far higher."], "structure": {"cell": {"a": 7.867, "c": 7.513}, "sites": [["Ba", "6k", 0.3369, 0, 0.2257], ["Pd", "1a", 0, 0, 0], ["Pt", "2c", "1/3", "2/3", 0]], "relaxed_in": "r²SCAN+rVV10", "starting_structure": "a calculated one from the Alexandria database"}, "values": {"unscreened_plasma_energy_of_free_electrons_eV": 2.47, "least_unscreened_plasma_energy_over_polarisations_eV": 2.32, "polarisation_of_plasmon_and_onset": "none, as they are those of the mean ε", "lowest_plasmon_eV": 5.97, "interband_onset_eV": null, "reflectance_percent": {"450 nm": 24, "550 nm": 40, "633 nm": 44, "650 nm": 45}, "permittivity_at_633_nm": {"ε1": -1.8, "ε2": 8.3}, "dip_in_reflectance": {"wavelength_nm": 430, "reflectance_percent": 18}, "interband_ε2": {"0.5 eV": 30, "0.75 eV": 22, "1 eV": 17, "1.25 eV": 14, "1.5 eV": 11, "2 eV": 7.9, "3 eV": 4.5, "5 eV": 3.4}, "plasmonic_quality_−ε1/ε2_at_633_nm": 0.21, "colour_CIELAB": {"L*": 70, "a*": -5, "b*": 18, "C*": 19}, "sunlight_absorbed_by_an_opaque_piece_percent": 55, "daylight_through_a_10_nm_film_percent": 51, "width_of_hyperbolic_range_eV": 0.0, "absorption_of_a_small_sphere_in_water_um2_per_um3": {"400 to 700 nm": 32, "700 to 1350 nm": 11}, "mean_interband_ε2_from_800_to_2500_nm": 18}, "ground_state": {"method": "r²SCAN+rVV10", "program": "dft", "energy_above_hull_meV_per_atom": 4, "magnetic_order": "none"}, "notes_on_the_results": {"notes": ["The free electrons' plasma energy is 2.47 eV (2.5 across c and 2.3 along c). The mean ε₁ first rises through zero at 2.73 eV, but with an ε₂ of 3.4 that is too damped to count as a plasmon. With such a loss a zero counts only if its width is under a fifth of its energy, and this one's width is 0.60 eV. The lowest zero that is sharp, or has little loss, is the plasmon at 5.97 eV. By axis, the lowest plasmons are: 2.76 eV (a zero at 1.03 eV is too damped) across c and 5.94 eV (a zero at 2.38 eV is too damped) along c.", "Up to 8 eV, the mean ε₂ of the transitions between bands has local peaks of 7.6 at 4.1 eV and 2.4 at 6.8 eV. It is already over 1 at 0.3 eV, the lowest energy that is looked at, so no onset is given. A clear window, in which it stays under 1 just above the plasmon, is looked for only where the plasmon lies under 5 eV.", "At 633 nm, depending on the polarisation, it reflects 45% across c and 42% along c, a contrast of 3 points.", "Between 0.5 and 5 eV, a small sphere of it in water absorbs with its most prominent peak at 2.64 eV, where its cross-section for each volume is 49 μm² per μm³ and ε is −1.6 + 4.1i for the polarisation that absorbs most. By 5 eV that cross-section has risen further, to 143. The sphere's plasmon needs ε₁ near −3.5 and a small ε₂.", "From 1.04 eV to 1.61 eV, ε₁ is negative for one polarisation and positive for another, and that is the widest of several such stretches. But to count as hyperbolic it has to be larger in size than ε₂ in both, and no such range is 0.05 eV wide. Within that stretch it comes nearest at 1.12 eV, where ε is 0.75 + 15i across c and −6.8 + 18i along c."]}, "run_times": {"this_property": ["r²SCAN+rVV10 single point with independent-particle optics (9 atoms, 150 k-points, 149 empty bands, k·p interpolation between the k-points): 40 min on 4 vCPUs (AMD EPYC)."]}}